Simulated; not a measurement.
{"formula": "Ba3Sc2O5Se", "space_group": "P4/mmm", "property": "band gap under pressure", "method": {"name": "r²SCAN, from cells of slightly less and more volume with the shape and atoms relaxed, at 0 K", "program": "dft", "known_error": "In our tests of r²SCAN on nine mostly stiff crystals without moments, the gap's dE/d ln V was on average 1.0 eV from the measured one and its dE/dP 7 meV per GPa, though a soft crystal's error per GPa can be many times that."}, "notes": ["The remaining notes are on the crystal's structure and ground state.", "The gap in r²SCAN is typically 20 to 30% too narrow, by our tests."], "values": {"gap_slope_with_pressure_meV_per_GPa": 72.1, "gap_slope_with_log_volume_eV": -5.8, "least_direct_gap_slope_with_log_volume_eV": -3.88, "hydrostatic_bulk_modulus_GPa": 80.5}, "structure": {"cell": {"a": 4.169, "c": 11.54}, "sites": [["Ba", "1a", 0, 0, 0], ["Ba", "2g", 0, 0, 0.3431], ["Sc", "2h", 0.5, 0.5, 0.1713], ["O", "1c", 0.5, 0.5, 0], ["O", "4i", 0, 0.5, 0.195], ["Se", "1d", 0.5, 0.5, 0.5]], "relaxed_in": "r²SCAN", "starting_structure": "a calculated one, made by putting other elements into a structure from the Materials Project or the Crystallography Open Database and relaxing it with the learned potential PET-OMat"}, "ground_state": {"method": "r²SCAN", "program": "dft", "energy_above_hull_meV_per_atom": 0, "band_gap_eV": 2.87, "magnetic_order": "none"}, "notes_on_the_results": {"notes": ["With 2% less and more volume (steps of 0.02 in ln V), and the shape and atoms relaxed, the pressure changes by +1.68 and −1.53 GPa, which is a bulk modulus of 80.5 GPa. Each 1% of volume changes a by 0.21% and c by 0.59%.", "The r²SCAN gap changes by +114 meV when squeezed and by −118 meV when stretched, so dE/d ln V is −5.80 eV and dE/dP is 72.1 meV per GPa.", "The least direct gap changes by +74 meV when squeezed and by −81 meV when stretched, so its dE/d ln V is −3.88 eV and its dE/dP is 48.2 meV per GPa."]}, "run_times": {"this_property": ["r²SCAN relaxation in a fixed cell, 5 runs (11 atoms, 196 k-points): from 8 s (2 steps) to 15 s (3 steps) on 16 vCPUs (AMD EPYC), summing to 56 s.", "r²SCAN single point with band energies, 3 runs (11 atoms, 50 k-points, bands at 31 k-points): 10 to 11 s each on 4 vCPUs (AMD EPYC), summing to 31 s.", "Together these used 17 vCPU-minutes."]}}